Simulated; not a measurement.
{"formula": "BaPt(AsO4)2", "space_group": "P-3", "property": "spin–orbit splittings at the band edges", "method": {"name": "r²SCAN with spin–orbit coupling", "program": "dft", "known_error": "In our tests on 11 semiconductors with no atom heavier than tellurium, r²SCAN's split-off energies were typically 5% under the measured ones (in Carrier and Wei, arXiv:cond-mat/0403409), while its gaps are usually too narrow, and its spin splittings have had only one test against measurement (Sakano et al., arXiv:1205.3005)."}, "notes": ["The bands, and so the gap, were made self-consistent with spin–orbit coupling, with no atom moved.", "The crystal has an inversion, which with time reversal keeps every level twofold, so no band's spins are split.", "Coordinates of k are in the reciprocal axes of the conventional cell.", "The remaining notes are on the crystal's structure and ground state.", "In our tests on compounds of Rh, Ir, Pd, Pt or Au with oxygen or a halogen, the gap in r²SCAN was typically 30 to 50% narrower than HSE06's, which may itself be too wide."], "structure": {"cell": {"a": 4.941, "c": 7.956}, "sites": [["Ba", "1a", 0, 0, 0], ["Pt", "1b", 0, 0, 0.5], ["As", "2d", "1/3", "2/3", 0.2858], ["O", "2d", "1/3", "2/3", 0.0766], ["O", "6g", 0.0133, 0.3212, 0.3432]], "relaxed_in": "r²SCAN", "starting_structure": "a calculated one from the Alexandria database"}, "values": {"r²SCAN_gap_without_the_coupling_eV": 2.87, "r²SCAN_gap_with_the_coupling_eV": 2.85, "valence_top_at": "near k = (0.46, −0.4, 0.46)", "conduction_bottom_at": "near k = (0.23, 0.15, 0.42)", "valence_spin_splitting_meV": 0, "valence_spin_splitting_coefficient_α_eV_Å": 0, "conduction_spin_splitting_meV": 0, "conduction_spin_splitting_coefficient_α_eV_Å": 0}, "ground_state": {"method": "r²SCAN", "program": "dft", "energy_above_hull_meV_per_atom": 26, "magnetic_order": "none"}, "notes_on_the_results": {"notes": ["Without the coupling, neither edge is a threefold level that lies clear of the other bands, so no split-off energy is given."]}, "run_times": {"this_property": ["r²SCAN+SOC single point with band energies (12 atoms, 75 k-points, with a search for the band edges over many further k-points): 9 s on 16 vCPUs (AMD EPYC)."]}}